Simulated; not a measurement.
{"formula": "Ca2Sb2O5", "space_group": "Pnma", "property": "electric field gradients and quadrupole couplings", "method": {"name": "r²SCAN", "program": "dft", "known_error": "In our tests on 74 crystals, 83 quadrupole couplings of various elements lay typically 10% from the measured ones, and within 25% four times in five, though small ones can be far off."}, "notes": ["The gradients are for atoms at rest. Vzz is the tensor's principal value of largest size. A coupling is the size of eQVzz/h, for the isotope's tabulated quadrupole moment Q (Stone, IAEA, INDC(NDS)-0833, 2021). A site's number counts its element's sites in the structure's order.", "Spin–orbit coupling is left out, which can move the gradients at and beside Sb. In our tests it moved some heavy elements' by next to nothing, and Bi's in Bi₂Se₃ by over half.", "The remaining notes are on the crystal's structure and ground state.", "The gap in r²SCAN is typically 20 to 30% too narrow, by our tests."], "structure": {"cell": {"a": 14.02, "b": 5.799, "c": 7.245}, "sites": [["Ca", "4c", 0.0532, 0.25, 0.1239], ["Ca", "4c", 0.0635, 0.25, 0.6267], ["Sb", "4c", 0.3154, 0.25, 0.3706], ["Sb", "4c", 0.322, 0.25, 0.8841], ["O", "4c", 0.2667, 0.25, 0.6297], ["O", "8d", 0.0825, 0.5094, 0.3688], ["O", "8d", 0.0885, 0.5098, 0.881]], "relaxed_in": "r²SCAN", "starting_structure": "a guess, made by putting other elements into another crystal's structure, and relaxing or resizing it with learned potentials"}, "values": {"sites": {"Ca1": {"Vzz_1e21_V_per_m2": 3.83, "asymmetry": 0.16, "isotope": "43Ca", "quadrupole_coupling_size_MHz": 3.78, "highest_NQR_line_MHz": 0.808}, "Ca2": {"Vzz_1e21_V_per_m2": 2.9, "asymmetry": 0.3, "isotope": "43Ca", "quadrupole_coupling_size_MHz": 2.86, "highest_NQR_line_MHz": 0.607}, "Sb1": {"Vzz_1e21_V_per_m2": -34.3, "asymmetry": 0.32, "Vzz_axis": "at 52° to its shortest bond (to O)", "isotope": "121Sb", "quadrupole_coupling_size_MHz": 451, "highest_NQR_line_MHz": 133}, "Sb2": {"Vzz_1e21_V_per_m2": -33.8, "asymmetry": 0.35, "Vzz_axis": "at 53° to its shortest bond (to O)", "isotope": "121Sb", "quadrupole_coupling_size_MHz": 444, "highest_NQR_line_MHz": 130}, "O1": {"Vzz_1e21_V_per_m2": 9.32, "asymmetry": 0.36, "isotope": "17O", "quadrupole_coupling_size_MHz": 5.77, "highest_NQR_line_MHz": 1.69}, "O2": {"Vzz_1e21_V_per_m2": 7.3, "asymmetry": 0.21, "isotope": "17O", "quadrupole_coupling_size_MHz": 4.52, "highest_NQR_line_MHz": 1.34}, "O3": {"Vzz_1e21_V_per_m2": 7.31, "asymmetry": 0.26, "isotope": "17O", "quadrupole_coupling_size_MHz": 4.52, "highest_NQR_line_MHz": 1.34}}}, "ground_state": {"method": "r²SCAN", "program": "dft", "energy_above_hull_meV_per_atom": 0, "magnetic_order": "none"}, "notes_on_the_results": {"notes": ["By Löwdin's projections, Sb1's p orbital along the axis of Vzz holds 0.90 electrons, and the two across it 0.59 each on average; Sb2's p orbital along the axis of Vzz holds 0.90 electrons, and the two across it 0.59 each on average. These counts move charge from anions to cations, so they compare only between sites with like neighbours, and to about 0.03 electron. In our tests such counts followed large changes of a gradient, but not always those of about 10%."]}, "run_times": {"this_property": ["r²SCAN single point with electric field gradients (36 atoms, 64 k-points): 16 s on 16 vCPUs (AMD EPYC).", "r²SCAN single point (36 atoms, 64 k-points): 23 s on 16 vCPUs (AMD EPYC).", "Together these used 10 vCPU-minutes."]}}